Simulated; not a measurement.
{"formula": "Zr3Ni2Pt2As4", "space_group": "Pm", "property": "orbital make-up of the electronic states", "method": {"name": "r²SCAN, with Löwdin's projections of the states", "program": "our DFT code", "known_error": "In our tests on 61 crystals, our DFT code and VASP agreed within 0.05 eV on a centre and 1 point on a share nine times in ten, but another choice of orbitals often changes a share by 10 to 60% of itself, and typically moves a centre by 0.1 eV, or by 0.3 for an early metal's d and 0.7 for a metal's p."}, "notes": ["Our DFT code projects the states on free atoms' orbitals, made orthogonal by Löwdin's method, and our own script averages over energy, so counts and shares are approximate.", "A shell's centre is the mean energy of the middle 80% of its filled states, over all its element's atoms, and its marks are the means around their 10% and 90% points. Its count includes its share of the bonds, so a formally empty shell has one too.", "Energies are from the Fermi level, and states are counted down to −12 eV, or −17 for Zr 4d, As 4s and As 4p. A shell may have gaps between its marks, so its centre is a mean and needn't be a level. Weight in a distant band can pull a mark far out, and the centre too.", "Densities of states are of both spins, and are converged to about 5%, except beside narrow peaks and in dips. Those at the Fermi level are averaged over about 0.1 eV, so beside a steep edge they take in its tail.", "The rest of the states lies in shells that aren't named, such as most elements' outer s, or in no orbital, as between the atoms. Most metals' empty p shells aren't projected on, so their neighbours' counts and shares take in part of that weight.", "These states are calculated without spin–orbit coupling, which would split Pt 5d."], "structure": {"cell": {"a": 6.569, "b": 3.883, "c": 7.421, "beta": 90.42}, "sites": [["Zr", "1a", 0, 0, 0], ["Zr", "1a", 0.484, 0, 0.8676], ["Zr", "1b", 0.5519, 0.5, 0.4941], ["Ni", "1a", 0.3961, 0, 0.2359], ["Ni", "1b", 0.6378, 0.5, 0.1286], ["Pt", "1a", 0.8614, 0, 0.6086], ["Pt", "1b", 0.1905, 0.5, 0.7441], ["As", "1a", 0.2492, 0, 0.5288], ["As", "1a", 0.766, 0, 0.2855], ["As", "1b", 0.2742, 0.5, 0.094], ["As", "1b", 0.7733, 0.5, 0.828]], "relaxed_in": "r²SCAN", "starting_structure": "a calculated one from the Open Quantum Materials Database"}, "values": {"filled_shells": {"Zr 4d": {"electrons_per_atom": 3.1, "centre_eV": -3.13, "lower_mark_eV": -7.9, "upper_mark_eV": -0.7}, "Ni 3d": {"electrons_per_atom": 8.9, "centre_eV": -2.38, "lower_mark_eV": -4.2, "upper_mark_eV": -1.1}, "Pt 5d": {"electrons_per_atom": 8.9, "centre_eV": -3.99, "lower_mark_eV": -5.9, "upper_mark_eV": -1.8}, "As 4s": {"electrons_per_atom": 1.6, "centre_eV": -12.29, "lower_mark_eV": -13.1, "upper_mark_eV": -7.7}, "As 4p": {"electrons_per_atom": 3.7, "centre_eV": -4.49, "lower_mark_eV": -6.8, "upper_mark_eV": -1.4}}, "states_at_the_fermi_level_per_eV_per_atom": 0.26, "mean_states_per_eV_per_atom_in_ranges_from_the_fermi_level": {"−1.5 to 0 eV": 0.54, "−0.3 to 0 eV": 0.22, "0 to 0.3 eV": 0.39, "0 to 1.5 eV": 0.51}, "shares_at_the_fermi_level_percent": {"Zr 4d": 40, "Ni 3d": 26, "As 4p": 17, "Pt 5d": 10, "As 4s": 2, "the rest": 5}, "states_at_the_fermi_level_per_eV_per_atom_of_its_element": {"Zr 4d": 0.38, "Ni 3d": 0.37, "Pt 5d": 0.14, "As 4s": 0.012, "As 4p": 0.12}}, "ground_state": {"method": "r²SCAN", "program": "our DFT code", "energy_above_hull_meV_per_atom": 78, "magnetic_order": "none"}, "notes_on_the_results": {"notes": ["Within 1.5 eV of the Fermi level the density of states, per eV and atom and averaged over about 0.1 eV, is highest (0.96) at −0.75 eV. Within 1.5 eV of the Fermi level it is lowest (0.17) at −0.30 eV."]}, "run_times": {"this_property": ["Our DFT code, r²SCAN single point with density of states (11 atoms, 270 k-points, 1,530-point k-mesh for the density of states): 94 s on 16 vCPUs (AMD EPYC)."]}}